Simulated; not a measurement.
{"formula": "Mn4CrO8", "space_group": "C2/m", "property": "effective masses", "method": {"name": "r²SCAN+U without spin–orbit coupling or phonons, as the bare bands' conductivity masses, averaged over each edge's carriers at 300 K", "program": "The DFT code and BoltzTraP2 26.3.1", "known_error": "We have no test on magnets, whose masses depend strongly on the functional and the U."}, "notes": ["A carrier's mass is the harmonic mean over directions.", "The distance to the next band is the least at one k-point, among the states within 0.1 eV of the edge.", "The moments are held in their order, which a real crystal may have lost at 300 K. Another order, even of nearly the same energy, can halve or double a heavy mass.", "These masses can depend strongly on the U, and with the same U two codes differed by a quarter in one of our tests. Real carriers in such a crystal may hop as small polarons, which are left out.", "The remaining notes are on the crystal's structure and ground state.", "In our tests on oxides, the gap in r²SCAN with a U missed measured ones by 0.5 eV on average, and was about as often too wide as too narrow.", "r²SCAN+U can choose the wrong magnetic order, or give one to a crystal that really has none."], "caution": "Some of these results are doubtful; see the notes after them.", "values": {"electron_mass_mₑ": 1.0, "electron_masses_by_direction_mₑ": {"along b": 0.45, "at 18° from c": 1.6, "at 18° from the normal to the bc plane": 9.6}, "electron_density_of_states_mass_mₑ": 1.6, "effective_density_of_conduction_states_at_300_K_per_cm3": 4.9e+19, "distance_to_the_next_conduction_band_of_its_spin_eV": 0.6, "hole_mass_mₑ": 1.7, "hole_masses_by_direction_mₑ": {"at 2° from the normal to the bc plane": 1.3, "along b": 1.6, "at 2° from c": 2.4}, "hole_density_of_states_mass_mₑ": 1.8, "effective_density_of_valence_states_at_300_K_per_cm3": 5.9e+19, "distance_to_the_next_valence_band_of_its_spin_eV": 0.35}, "structure": {"cell": {"a": 10.296, "b": 5.716, "c": 6.033, "beta": 123.02}, "sites": [["Mn", "2a", 0, 0, 0], ["Mn", "2d", 0, 0.5, 0.5], ["Mn", "4e", 0.25, 0.25, 0], ["Cr", "2b", 0, 0.5, 0], ["O", "4i", 0.2573, 0, 0.2159], ["O", "4i", 0.2691, 0, 0.8101], ["O", "8j", 0.0279, 0.2484, 0.8044]], "relaxed_in": "r²SCAN+U (U = 1.7 eV on Mn and 1 eV on Cr)", "starting_structure": "a calculated one from the Materials Project"}, "ground_state": {"method": "r²SCAN+U", "program": "dft", "energy_above_hull_meV_per_atom": 78, "magnetic_order": "antiferromagnetic"}, "notes_on_the_results": {"notes": ["The gap of these bands, 1.05 eV, is well under HSE06's, 2.30, but HSE06 can overstate the gaps of such compounds, so either may be the nearer.", "The magnetic cell is twice as large as the crystal's primitive cell. That folds the bands, so the next band can be the same one, brought from another wavevector.", "The remaining notes are on the crystal's structure and ground state.", "In rougher runs, whose k-points may differ, another magnetic order has nearly the lowest one's energy, and a gap in r²SCAN+U that is about 0.7 eV narrower.", "In its magnetic order, a distortion shifts atoms by up to 0.03 Å, which is averaged out in the structure that is given."]}, "run_times": {"this_property": ["r²SCAN+U single point with band energies, 6 runs (26 atoms, 288 k-points, spin-polarised): from 83 s (bands at 63 k-points) to 3.0 min (bands at 320 k-points) on 16 vCPUs (AMD EPYC), summing to 15 min.", "BoltzTraP2, band interpolation and Boltzmann transport (26 atoms, 8 bands, 699 irreducible k-points): 46 s on 4 vCPUs (AMD EPYC).", "Together these used 4.0 vCPU-hours."]}}